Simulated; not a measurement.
{"formula": "La2InGa2", "space_group": "P4/mbm", "property": "orbital make-up of the electronic states", "method": {"name": "r²SCAN, with Löwdin's projections of the states", "program": "our DFT code", "known_error": "In our tests on 61 crystals, our DFT code and VASP agreed within 0.05 eV on a centre and 1 point on a share nine times in ten, but another choice of orbitals often changes a share by 10 to 60% of itself, and typically moves a centre by 0.1 eV, or by 0.3 for an early metal's d and 0.7 for a metal's p."}, "notes": ["Our DFT code projects the states on free atoms' orbitals, made orthogonal by Löwdin's method, and our own script averages over energy, so counts and shares are approximate.", "A shell's centre is the mean energy of the middle 80% of its filled states, over all its element's atoms, and its marks are the means around their 10% and 90% points. Its count includes its share of the bonds, so a formally empty shell has one too.", "Energies are from the Fermi level, and states are counted down to −12 eV, or −17 for La 5d, In 5s, In 5p, Ga 4s and Ga 4p. A shell may have gaps between its marks, so its centre is a mean and needn't be a level. Weight in a distant band can pull a mark far out, and the centre too.", "Densities of states are of both spins, and are converged to about 5%, except beside narrow peaks and in dips. Those at the Fermi level are averaged over about 0.1 eV, so beside a steep edge they take in its tail.", "The rest of the states lies in shells that aren't named, such as most elements' outer s, or in no orbital, as between the atoms. Most metals' empty p shells aren't projected on, so their neighbours' counts and shares take in part of that weight.", "The d shell of La is wide enough to take in part of the neighbours' states, so its weight in the filled states and at the Fermi level can be too high.", "The f shell of La is empty in the free atom, so its count is mixed in from other states, and its weight in the filled states and at the Fermi level depends much on the projection.", "These states are calculated without spin–orbit coupling, which would split In 5p."], "caution": "The crystal's structure or ground state is in some doubt; see the notes after the results.", "structure": {"cell": {"a": 7.507, "c": 4.706}, "sites": [["La", "4g", 0.1747, 0.6747, 0], ["In", "2b", 0, 0, 0.5], ["Ga", "4h", 0.3778, 0.8778, 0.5]], "relaxed_in": "r²SCAN", "starting_structure": "a calculated one from the Alexandria database"}, "values": {"filled_shells": {"La 5d": {"electrons_per_atom": 2.1, "centre_eV": -1.67, "lower_mark_eV": -5.9, "upper_mark_eV": -0.3}, "La 4f": {"electrons_per_atom": 0.1, "centre_eV": -1.05, "lower_mark_eV": -3.9, "upper_mark_eV": -0.1}, "In 5s": {"electrons_per_atom": 1.1, "centre_eV": -5.4, "lower_mark_eV": -7.5, "upper_mark_eV": -2.8}, "In 5p": {"electrons_per_atom": 2.0, "centre_eV": -1.92, "lower_mark_eV": -5.9, "upper_mark_eV": -0.5}, "Ga 4s": {"electrons_per_atom": 1.1, "centre_eV": -5.94, "lower_mark_eV": -7.6, "upper_mark_eV": -2.8}, "Ga 4p": {"electrons_per_atom": 2.1, "centre_eV": -1.79, "lower_mark_eV": -5.7, "upper_mark_eV": -0.3}}, "states_at_the_fermi_level_per_eV_per_atom": 0.7, "mean_states_per_eV_per_atom_in_ranges_from_the_fermi_level": {"−1.5 to 0 eV": 0.85, "−0.3 to 0 eV": 0.71, "0 to 0.3 eV": 0.52, "0 to 1.5 eV": 0.54}, "shares_at_the_fermi_level_percent": {"La 5d": 47, "Ga 4p": 33, "In 5p": 6, "La 4f": 5, "Ga 4s": 2, "In 5s": 1, "the rest": 5}, "states_at_the_fermi_level_per_eV_per_atom_of_its_element": {"La 5d": 0.82, "La 4f": 0.084, "In 5s": 0.043, "In 5p": 0.2, "Ga 4s": 0.042, "Ga 4p": 0.59}}, "ground_state": {"method": "r²SCAN", "program": "our DFT code", "energy_above_hull_meV_per_atom": 42, "magnetic_order": "none"}, "notes_on_the_results": {"notes": ["Within 1.5 eV of the Fermi level the density of states, per eV and atom and averaged over about 0.1 eV, is highest (1.32) at −0.55 eV. It stays above half of that from −1.28 to +0.08 eV. Within 1.5 eV of the Fermi level it is lowest (0.31) at +0.30 eV.", "The remaining notes are on the crystal's structure and ground state.", "Another structure of this formula, one from Alexandria in space group Cmmm, lies 18 meV per atom below the crystal."]}, "run_times": {"this_property": ["Our DFT code, r²SCAN single point with density of states (10 atoms, 200 k-points, 1,134-point k-mesh for the density of states): 12 s on 16 vCPUs (AMD EPYC)."]}}